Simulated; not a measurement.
{"formula": "BiOsSe", "space_group": "P2_1/c", "property": "relaxed structure and formation energy", "method": {"name": "r²SCAN", "program": "dft", "known_error": "On compounds other than oxides and halides in our tests, it missed measured formation enthalpies by 0.06 eV per atom and volumes by 1.6% on average. Its competing phases and elements may have used any of our builds. Put on one zero, their energies agreed within 0.13 meV per atom in nine of ten, but about one magnetic run in fifty ended in another state."}, "notes": ["A learned potential took the relaxation's first steps, and DFT finished it. No distortion of lower symmetry was looked for, except any that an order of spins or orbitals brings, so the crystal may be unstable against one.", "The values with spin–orbit coupling rest on a further run, with no atom moved. All the others leave it out. In our tests on four compounds of Pb, formation energies lay 0.12 eV per atom below measured enthalpies on average without the coupling, and 0.03 below with it.", "The hull is built from a list of measured and predicted phases of these elements, in the same method. Most of those were relaxed by a learned potential and then loosely by DFT, which in a few left the potential's cell as it was.", "In our tests the cohesive energies of 22 transition metals missed by 0.4 eV per atom on average, and a compound carries its elements' errors in proportion.", "Without spin–orbit coupling, which lowers free atoms of Tl, Pb, Bi and Po, the cohesive energy is too high.", "Our list of phases has no other structure of this formula, so none was compared."], "caution": "Some of these results are doubtful; see the notes after them.", "structure": {"cell": {"a": 6.573, "b": 6.451, "c": 6.587, "beta": 113.2}, "sites": [["Bi", "4e", 0.1444, 0.1379, 0.3771], ["Os", "4e", 0.2966, 0.513, 0.3029], ["Se", "4e", 0.353, 0.635, 0.6782]], "relaxed_in": "r²SCAN", "before_relaxation": {"source": "a calculated one from the Materials Project", "space_group": "P2_1/c", "cell": {"a": 6.625, "b": 6.497, "c": 6.635, "beta": 113.31}, "sites": [["Bi", "4e", 0.1434, 0.1385, 0.3775], ["Os", "4e", 0.2971, 0.5131, 0.3036], ["Se", "4e", 0.3533, 0.636, 0.6786]]}}, "values": {"formation_energy_eV_per_atom": -0.035, "energy_above_hull_meV_per_atom": 205, "cohesive_energy_eV_per_atom": 4.34, "band_gap_eV": 0.71, "gap_is_direct": false, "least_direct_gap_eV": 0.97, "density_g_per_cm3": 12.37, "volume_Å3_per_atom": 21.39, "magnetic_order": "none", "formation_energy_with_spin_orbit_eV_per_atom": 0.006, "band_gap_with_spin_orbit_eV": 0.62, "least_direct_gap_with_spin_orbit_eV": 0.83, "dimensions_of_bonding": 3, "is_polar": false, "nearest_neighbours_Å": {"Os–Se": 2.45, "Bi–Os": 2.74}, "neighbours": {"Bi": "3 Os (1 at 2.74, 1 at 2.76 and 1 at 2.78 Å), 3 Se (1 at 2.85, 1 at 3.45 and 1 at 3.47 Å) and 1 Bi at 3.44 Å [4 more Se at 3.74 to 3.83 Å]", "Os": "3 Se (1 at 2.45, 1 at 2.48 and 1 at 2.49 Å), 3 Bi (1 at 2.74, 1 at 2.76 and 1 at 2.78 Å) and 1 Os at 2.91 Å", "Se": "3 Os (1 at 2.45, 1 at 2.48 and 1 at 2.49 Å) and 3 Bi (1 at 2.85, 1 at 3.45 and 1 at 3.47 Å)"}, "lowest_mixture_of_other_formulas": [{"formula": "Bi2Se3", "space_group": "R-3m", "share_of_atoms": 0.556, "formation_energy_eV_per_atom": -0.431, "structure_is_from": "the Materials Project"}, {"formula": "Os", "share_of_atoms": 0.333}, {"formula": "Bi", "share_of_atoms": 0.111}], "energy_above_that_mixture_meV_per_atom": 205}, "measured": ["Measured: density 12.54 g/cm³ (arsenopyrite type, 298 K, X-ray density)."], "notes_on_the_results": {"notes": ["Through its 3 Se, Bi shares an edge with 1 Bi, and corners with 4 Bi (Bi–Se–Bi 73 to 129°) and 9 Os. Through its 3 Se, Os shares an edge with 1 Os, and corners with 9 Bi and 4 Os (Os–Se–Os 127 to 129°).", "The formation energy is relative to rhombohedral Bi, hcp Os and trigonal Se.", "The relaxed crystal is itself among the listed phases, one from the Materials Project, and the Materials Project or the COD lists a sample in its space group.", "No moments survive from a start with parallel spins.", "The band gap is indirect, from the zone-boundary point k = (0.5, 0, 0) to a point near k = (0.42, 0.46, −0.55). The least direct gap lies at a point near k = (0.41, 0.46, −0.54). Here k is in the reciprocal axes of the conventional cell.", "Spin–orbit coupling changes the gap by at most a third, and on average narrows the direct gaps by under a third of the least one, so the bands are taken not to be inverted by it.", "Spin–orbit coupling narrows the gap in r²SCAN little, if at all. In our tests on such compounds of Pb, Bi or Po, that gap was typically 20 to 30% narrower than HSE06's, which may itself be too wide."]}, "run_times": {"relaxation_and_ground_state": ["r²SCAN single point, 3 runs (12 atoms): from 11 s (48 k-points) to 22 s (40 k-points, spin-polarised) on 4 vCPUs (AMD EPYC), summing to 52 s.", "r²SCAN single point (12 atoms, 192 k-points): 12 s on 16 vCPUs (AMD EPYC).", "r²SCAN relaxation (12 atoms, 72 k-points, 7 steps): 12 s on 16 vCPUs (Intel Xeon).", "r²SCAN single point with band energies, 2 runs (12 atoms, 96 k-points): 8 s (bands at 39 k-points) and 22 s (bands at 161 k-points) on 16 vCPUs (AMD EPYC).", "r²SCAN single point with band energies, 2 runs (12 atoms, 96 k-points): 18 s (bands at 27 k-points) and 20 s (bands at 17 k-points) on 4 vCPUs (AMD EPYC).", "r²SCAN+SOC single point with band energies, 2 runs (12 atoms, 48 k-points): 17 s (bands at 16 k-points) and 18 s (with a search for the band edges over many further k-points) on 16 vCPUs (AMD EPYC).", "Together these used 30 vCPU-minutes."]}}